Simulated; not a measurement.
{"formula": "Ca2NF", "space_group": "I4_1/amd", "property": "orbital make-up of the electronic states", "method": {"name": "r²SCAN, with Löwdin's projections of the states", "program": "our DFT code", "known_error": "In our tests on 61 crystals, our DFT code and VASP agreed within 0.05 eV on a centre and 1 point on a share nine times in ten, but another choice of orbitals often changes a share by 10 to 60% of itself, and typically moves a centre by 0.1 eV, or by 0.3 for an early metal's d and 0.7 for a metal's p."}, "notes": ["Our DFT code projects the states on free atoms' orbitals, made orthogonal by Löwdin's method, and our own script averages over energy, so counts and shares are approximate.", "A shell's centre is the mean energy of the middle 80% of its filled states, over all its element's atoms, and its marks are the means around their 10% and 90% points. Its count includes its share of the bonds, so a formally empty shell has one too.", "What a shell has below the lowest energy that is counted, as in the 2s bands of N, O and F, is left out, so its count can be short.", "Energies are from the valence-band top, and states are counted down to −12 eV. A shell may have gaps between its marks, so its centre is a mean and needn't be a level. Weight in a distant band can pull a mark far out, and the centre too.", "The shares of the highest filled and the lowest empty state are means over any states that are degenerate with them. Those within 0.3 eV can differ, since a flatter band nearby can outweigh that state.", "The rest of the states lies in shells that aren't named, such as most elements' outer s, or in no orbital, as between the atoms. At the lowest empty state it is so large that the named shells are a poor description. Most metals' empty p shells aren't projected on, so their neighbours' counts and shares take in part of that weight.", "The empty d shell of Ca is projected on for the shares, and not for the counts.", "The d shell of Ca is wide enough to take in part of the neighbours' states, so its weight in the filled states can be too high.", "The remaining notes are on the crystal's structure and ground state.", "The gap in r²SCAN is typically 20 to 30% too narrow, by our tests."], "structure": {"origin_choice": 2, "cell": {"a": 4.878, "c": 10.276}, "sites": [["Ca", "8e", 0, 0.25, 0.1043], ["N", "4a", 0, 0.75, 0.125], ["F", "4b", 0, 0.25, 0.375]], "relaxed_in": "r²SCAN", "starting_structure": "a calculated one from the Alexandria database"}, "values": {"filled_shells": {"N 2p": {"electrons_per_atom": 4.9, "centre_eV": -0.92, "lower_mark_eV": -1.6, "upper_mark_eV": -0.4}, "F 2p": {"electrons_per_atom": 5.8, "centre_eV": -6.79, "lower_mark_eV": -7.1, "upper_mark_eV": -6.5}}, "shares_within_0.3_eV_of_the_valence_band_top_percent": {"N 2p": 81, "Ca 3d": 15, "the rest": 4}, "shares_within_0.3_eV_of_the_conduction_band_bottom_percent": {"Ca 3d": 67, "N 2p": 2, "the rest": 31}, "shares_of_the_highest_filled_state_percent": {"N 2p": 85, "Ca 3d": 11, "the rest": 3}, "shares_of_the_lowest_empty_state_percent": {"Ca 3d": 12, "the rest": 88}}, "ground_state": {"method": "r²SCAN", "program": "our DFT code", "energy_above_hull_meV_per_atom": 0, "magnetic_order": "none"}, "run_times": {"this_property": ["Our DFT code, r²SCAN single point with density of states, 2 runs (8 atoms, 6×6×6 k-mesh, 13×13×13 k-mesh for the density of states): 8 to 11 s each on 16 vCPUs.", "Of these, the runs added for the analysis of the shells (methods run: r²SCAN) used 2.9 vCPU-minutes.", "Of these, the runs added for the analysis of the band edges (methods run: r²SCAN) used 2.1 vCPU-minutes.", "A calculation may also rest on runs that weren't added for it."]}}